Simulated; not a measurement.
{"formula": "CaRhPdGa2", "space_group": "I-4m2", "property": "Bader charges", "method": {"name": "r²SCAN, with Bader's analysis of the density", "program": "our DFT code", "known_error": "In our tests on over 100 crystals, our DFT code's and VASP's mean charges of an element differed by 0.01 e in the median, and by about 0.3 e at most, in perchlorates, where our DFT code's match a calculation with all the electrons."}, "notes": ["A Bader charge is not an oxidation state: in a salt it's usually smaller, and in an alloy it also counts how the atoms share the space.", "Our own script averages the atoms' charges, and gives any maximum of the density on a bond between two like atoms of a non-metal or metalloid to those atoms.", "Electrons between the atoms, as in an electride, count as an atom's unless the density has a maximum there."], "values": {"mean_charges_e": {"Ca": 1.44, "Rh": -0.78, "Pd": -0.73, "Ga": 0.03}, "mean_basin_volumes_Å3": {"Ca": 13.9, "Rh": 21.5, "Pd": 20.9, "Ga": 17.6}}, "structure": {"cell": {"a": 4.187, "c": 10.454}, "sites": [["Ca", "2a", 0, 0, 0], ["Rh", "2c", 0, 0.5, 0.25], ["Pd", "2d", 0, 0.5, 0.75], ["Ga", "4e", 0, 0, 0.3757]], "relaxed_in": "r²SCAN", "starting_structure": "a calculated one from the Alexandria database"}, "ground_state": {"method": "r²SCAN", "program": "our DFT code", "energy_above_hull_meV_per_atom": 8, "magnetic_order": "none"}, "run_times": {"this_property": ["Our DFT code, r²SCAN single point with Bader charges (5 atoms, 972 k-points): 18 s on 4 vCPUs (AMD EPYC)."]}}